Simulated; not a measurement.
{"formula": "AgPd2Rh3Se8", "space_group": "R3m", "property": "band gap", "method": {"name": "HSE06, without phonons or spin–orbit coupling", "program": "dft", "known_error": "In our tests HSE06 closed several narrow gaps, of up to 0.3 eV, and an optical one of 0.75 eV. A zero can also be false where the real crystal has a lower symmetry."}, "notes": ["The calculation keeps the crystal's symmetry, so it could miss a gap that needs orbitals or charges to order, or atoms to pair."], "values": {"band_gap_eV": 0.0}, "structure": {"cell": {"a": 7.405, "c": 18.416}, "sites": [["Ag", "3a", 0, 0, 0], ["Pd", "3a", 0, 0, 0.2532], ["Pd", "3a", 0, 0, 0.6267], ["Rh", "9b", 0.1668, 0.8332, 0.4605], ["Se", "3a", 0, 0, 0.3894], ["Se", "3a", 0, 0, 0.862], ["Se", "9b", 0.148, 0.852, 0.7172], ["Se", "9b", 0.1809, 0.8191, 0.205]], "relaxed_in": "r²SCAN", "starting_structure": "a calculated one from the Alexandria database"}, "ground_state": {"method": "r²SCAN", "program": "dft", "energy_above_hull_meV_per_atom": 25, "band_gap_eV": 0.0, "magnetic_order": "none"}, "run_times": {"this_property": ["HSE06 single point with band energies (14 atoms, 4×4×4 k-mesh, bands at 4 k-points): 93 s on 16 vCPUs (AMD EPYC).", "HSE06 single point (14 atoms, 4×4×4 k-mesh): 31 s on 16 vCPUs (AMD EPYC).", "Together these used 33 vCPU-minutes."]}}